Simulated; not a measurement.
{"material": "amorphous Hf₅₄Y₂₄Al₁₁Ti₁₁ oxide", "nominal_atomic_percent": {"Al": 3.89, "Hf": 19.12, "O": 64.6, "Ti": 3.89, "Y": 8.5}, "how_its_cells_were_made": "The learned potential PET-MAD-S 1.6 cooled 6 melts of about 99 atoms (starting temperature 4200 to 4500 K) at 92 to 99 K/ps, with its pressure corrected to DFT's, to 45% of their starting temperature, and then to 300 K in a few ps. VASP, in r²SCAN+rVV10 without spin, then relaxed each glass's atoms and volume at 0 K. Springs kept the hot anions from pairing. So fast a quench leaves more disorder than a real glass has, and the composition may really crystallise or unmix.", "cell": "Number 4 of 6. One cell's values scatter about the glass's.", "atoms_in_the_cell": {"Al": 4, "Hf": 19, "O": 64, "Ti": 4, "Y": 8}, "structure": {"method": "A learned potential's quench, last relaxed in r²SCAN+rVV10 by our DFT code.", "cubic_cell_side_angstrom": 10.777, "positions_angstrom": {"Al": [[2.76, 5.79, 3.76], [5.21, 0.25, 2.74], [0.32, 2.46, 8.36], [4.56, 3.13, 4.12]], "Hf": [[1.47, 4.02, 0.7], [5.64, 3.85, 7.27], [10.68, 2.42, 3.52], [4.28, 7.65, 1.56], [10.31, 9.05, 2.12], [1.41, 7.4, 6.73], [1.98, 0.3, 6.11], [9.52, 0.19, 5.8], [5.55, 7.1, 6.77], [7.43, 9.62, 0.54], [0.22, 9.92, 9.08], [8.19, 1.45, 8.53], [7.75, 8.98, 4.05], [6.61, 6.86, 9.86], [5.89, 1.72, 10.71], [8.24, 4.17, 0.94], [9.87, 1.61, 0.62], [9.13, 3.5, 6.16], [7.32, 9.32, 7.97]], "O": [[8.56, 5.32, 5.43], [0.68, 1.03, 4.75], [3.46, 0.04, 4.66], [0.34, 10.26, 6.91], [9.12, 10.65, 1.05], [1.57, 5.68, 7.78], [0.04, 3.82, 5.0], [8.02, 8.38, 9.81], [2.05, 8.97, 5.56], [0.38, 9.48, 0.28], [10.19, 3.95, 0.15], [3.17, 4.18, 4.48], [8.43, 9.16, 6.12], [7.36, 0.52, 6.91], [1.5, 5.68, 10.46], [1.41, 8.39, 8.51], [9.51, 7.61, 4.51], [4.08, 9.68, 2.34], [10.29, 1.31, 9.46], [10.71, 7.18, 2.06], [6.24, 3.61, 0.78], [3.54, 7.28, 7.32], [5.73, 9.12, 6.55], [5.79, 6.72, 2.72], [5.59, 5.63, 8.39], [3.4, 7.5, 3.6], [1.48, 3.02, 9.63], [6.34, 0.36, 1.4], [5.54, 2.38, 8.81], [6.0, 8.22, 0.64], [7.48, 7.2, 7.59], [7.6, 3.27, 7.5], [10.37, 4.02, 7.8], [0.78, 4.15, 2.61], [9.08, 10.26, 8.43], [10.2, 7.02, 7.24], [1.48, 6.16, 4.97], [8.13, 5.23, 2.68], [8.18, 5.61, 10.29], [3.66, 0.24, 7.37], [3.56, 3.64, 0.3], [9.76, 1.76, 7.17], [6.85, 0.09, 9.59], [5.5, 4.29, 3.19], [9.12, 2.67, 2.18], [4.54, 1.82, 2.98], [1.95, 0.08, 9.4], [3.24, 8.51, 0.07], [5.55, 8.25, 8.8], [3.2, 5.59, 2.04], [0.84, 1.64, 1.63], [6.9, 7.33, 4.97], [4.09, 0.87, 10.69], [8.05, 2.31, 10.45], [8.97, 2.02, 4.79], [6.28, 10.35, 3.99], [5.18, 2.6, 5.7], [9.44, 10.16, 3.9], [1.41, 9.64, 2.8], [4.9, 6.03, 0.15], [1.64, 2.07, 7.18], [8.2, 8.57, 2.17], [5.67, 5.31, 5.72], [3.64, 3.93, 7.74]], "Ti": [[8.77, 7.1, 6.1], [6.63, 5.69, 3.85], [4.7, 4.59, 1.34], [2.8, 9.25, 3.87]], "Y": [[1.86, 4.14, 6.27], [10.44, 5.65, 9.25], [3.55, 9.19, 8.74], [10.23, 5.76, 3.58], [3.26, 1.94, 8.9], [5.38, 0.38, 5.9], [3.31, 5.63, 9.1], [2.37, 10.51, 0.85]]}}, "density": {"method": "The volume that VASP's r²SCAN+rVV10 gave after the learned potential's quench.", "known_error": "It was 4% from the measured density (root mean square) in 45 oxide glasses and dense films.", "g_per_cm3": 7.2}, "thermal_conductivity": {"method": "Calculated by the harmonic theory of Allen and Feldman, in r²SCAN+rVV10 without spin, by our plane-wave PAW DFT code. That relaxed the cell's atoms again at its volume, to 0.003 eV/Å, and found its force constants by perturbation theory, at 500 eV and Γ. They were interpolated to 4×4×4 wavevectors, with the long-ranged forces of the Born charges. A mode's diffusivity sums its couplings to the others by the heat flux, and we gave that sum's delta function a Gaussian's standard deviation of 1.2 meV, which is four spacings of the lower half of the modes. The modes have Bose–Einstein statistics, and the structure is frozen at every temperature. Anharmonicity, the long free paths of sound waves, any electrons' heat and a film's interfaces are left out.", "known_error": "It usually reads low, and it failed its check on films. For about 55 bulk oxide glasses at room temperature, it gave a median 0.8 of the measured value, and 0.65 to 1.1 for eight in ten. About a quarter of those were measured as diffusivities, which we multiplied by our own heat capacities. For 19 oxide and nitride films the median was 0.8 too, but that range was 0.5 to 1.6, and it predicted the changes between one laboratory's films no better than assuming none. In–Zn and In–Ga–Zn oxides read 0.45 to 0.75, and no oxide of Hf or Zr could be checked. Other temperatures are nearly unchecked, and the cold values can be much lower still, as Si₃N₄'s was at 100 K.", "at_300_k_w_per_m_k": 0.845, "along_x_y_and_z_at_300_k_w_per_m_k": [0.843, 0.819, 0.872], "by_temperature_w_per_m_k": {"100 K": 0.409, "150 K": 0.569, "200 K": 0.691, "250 K": 0.78, "300 K": 0.845, "400 K": 0.927, "500 K": 0.973, "600 K": 1.0}}, "dielectric_response": {"method": "Perturbation theory in r²SCAN+rVV10 by our DFT code, on a shifted 2×2×2 mesh, with the ions' part from the harmonic modes at Γ. One soft mode can dominate that part in a cell.", "known_error": "These weren't themselves checked against measurements. In 356 oxide cells both constants were a median 2% above those of a method in VASP, whose static constant erred by about 25% against measured oxides. That one was 1.6 to 1.8 times too high for five of nine films with much La or Zr, and only 0.4 to 0.6 of the four highest measured constants, those of Nb₂O₅, SrTa₂O₆, LaLuO₃ and a bismuth borate.", "electronic_dielectric_constant": 4.16, "static_dielectric_constant": 19.2, "mean_born_charges_e": {"Al": 3.0, "Hf": 4.94, "O": -2.43, "Ti": 4.62, "Y": 3.87}}, "run_times": ["r²SCAN+rVV10 relaxation, perturbation theory with a field and Allen–Feldman sums in our DFT code (99 atoms): 646 s on 16 vCPUs (AMD EPYC)."]}